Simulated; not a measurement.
{"formula": "Ba2VS4", "space_group": "I4/mmm", "property": "band gap", "method": {"name": "HSE06, without phonons or spin–orbit coupling", "program": "dft", "known_error": "In our tests HSE06 and r²SCAN disagreed on which magnets are half-metals, as on Co₂MnSi and Co₂FeSi, and we have no test of one spin's gap against measurement."}, "notes": ["HSE06 exaggerates a metal's splitting of the spins, and can make a half-metal of one that really has no such gap, or no moments.", "The calculation keeps the crystal's symmetry, so it could miss a gap that needs orbitals or charges to order, or atoms to pair.", "The remaining notes are on the crystal's structure and ground state.", "Without a U, r²SCAN can turn an insulating sulfide or selenide with moments into a metal, as r²SCAN did GaV₄S₈ in our tests, though most such metals had no gap in HSE06 either.", "r²SCAN can give a metal moments that are too large, or that the real one lacks, and can choose the wrong order."], "caution": "The crystal's structure or ground state is in some doubt; see the notes after the results.", "structure": {"cell": {"a": 4.648, "c": 15.967}, "sites": [["Ba", "4e", 0, 0, 0.3549], ["V", "2a", 0, 0, 0], ["S", "4c", 0, 0.5, 0], ["S", "4e", 0, 0, 0.1588]], "relaxed_in": "r²SCAN", "starting_structure": "a calculated one from the Alexandria database"}, "values": {"band_gap_eV": 0.0}, "ground_state": {"method": "r²SCAN", "program": "dft", "energy_above_hull_meV_per_atom": 89, "band_gap_eV": 0.0, "magnetic_order": "ferromagnetic", "kind_of_order_is_decided_in_this_method": false}, "notes_on_the_results": {"notes": ["It is a half-metal in HSE06: the minority spin has a gap of 0.97 eV, with the Fermi level about 0.3 eV above the gap's lower edge.", "In r²SCAN it isn't a half-metal.", "The remaining notes are on the crystal's structure and ground state.", "Another structure of this formula, one from Alexandria in space group P2_1/m, lies 70 meV per atom below the crystal.", "The magnetic order is undecided, since the lowest states are too close to rank with confidence.", "The V ions lie on a symmetry axis and, by a rough count from the net moment, may have their d level partly filled. Uniform strains that split it led to no clearly lower state, but no run started from a Jahn–Teller distortion that alternates from ion to ion. So r²SCAN could have missed a gap that needs such a distortion, or an order of the orbitals or charges."]}, "run_times": {"this_property": ["HSE06 single point with band energies, 2 runs (7 atoms, 147 k-points, bands at 7 k-points, spin-polarised): 25 to 71 s each on 16 vCPUs.", "PBEsol+U single point, 5 runs (7 atoms, 25 k-points, spin-polarised): 3 to 5 s each on 4 vCPUs, summing to 19 s.", "PBEsol+U search for the lowest filling of the orbitals (7 atoms, 25 k-points, spin-polarised, light settings): 8 s on 4 vCPUs (AMD EPYC).", "Together these used 27 vCPU-minutes."]}}